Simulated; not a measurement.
{"step": "SiHCl3* → SiHCl2* + Cl*", "covered_by": "F*, 12 in the cell, or 12.3 a nm²", "face": "CsCl-type RuSi(110)", "about": "Part of a network of reactions for the thermal atomic layer deposition of RuSi on itself. The slab was cut from the crystal at rev-vdW-DF2's lattice (a = 2.931 Å), and is 6.3 Å thick, with its lowest 50% of atoms held and Ru and Si outermost. In rev-vdW-DF2 it had the lowest surface energy of 8 endings of 5 low-index faces that aren't polar, each in its smallest cell, at chemical potentials midway between those of the film's equilibria with its two neighbouring solids. In rev-vdW-DF2's tests of this slab with Cl, CO and an adatom, a finer k-mesh than the energies' moved an energy of adsorption by up to 0.03 eV (1.5%), a wider cell (where the site was the same) by 0.02 eV (1.1%), and more held layers by 0.04 eV (2.2%), where the percentages are of those energies' mean size. The film is taken to be this form of the crystal, though it may grow in another, or be amorphous.", "method": "Plane-wave PAW DFT in our DFT code. rev-vdW-DF2 made the structures and vibrations, from starts that learned potentials proposed, and r²SCAN+rVV10, optB88-vdW and RPBE are single points on those structures. optB88-vdW is close kin to rev-vdW-DF2, so their agreement shows little. RPBE has no dispersion, so it binds large fragments too weakly, to the slab and to each other. A star marks what is adsorbed. Energies are electronic, with no zero-point energy unless they say so. PET-MAD ran with D3 dispersion. The slab is Ru32Si32, with its lowest 32 atoms held, in a cell of 0.97 nm² by 25 Å, with a dipole correction. Its k-mesh is 2×2 shifted for structures and 3×3 for energies, which are extrapolated from a Gaussian smearing of 0.2 eV. Each energy had a search for lower electronic states. rev-vdW-DF2's also tested for a magnet, and the other methods have spin only where it found one. In a bond or a structure the slab's atoms are marked (s) and the layer's (l), and z is from the slab's highest atom under the layer alone. Atoms count as bonded within 1.22 times the sum of their covalent radii plus 0.1 Å, and hollows of different stacking aren't told apart. Wavenumbers are with the slab held still, so by the reduced mass the stretch of a bond to one of its atoms is too low, by up to about half where that atom is much the lighter. The layer is held still too, so the stretch of a heavy atom's bond to one of its light atoms can be several times too low. The layer's copies are spectators, and whatever the equation names is added to them. Every structure has that same count, which stay whole on the slab but are arranged anew, and its energy is taken against the layer alone, as its own search arranged it, which needn't be the lowest way. What is added can squeeze the spectators into the rest of a small cell, which can cost more than on a wide face at this coverage. Only a metal atom that is added, bare or in a complex, may bond to spectators, and not if one of its ligands is their like. Any other bond to one counts as another species, and so as another step. Whether such a layer would form, or last at a process's temperature, isn't tested here. Each reactant and product is at its lowest found, in a cell of its own with the whole layer. But SiHCl3* was sought by landing the free molecule, so a lower form may lie behind a barrier. A path may pass through such a form, and the values still count from the given one.", "the_layer_alone_in_rev-vdW-DF2": {"copies_by_their_bonds": {"F to 1 Si": 10, "F to 1 Ru and 1 Si": 2}, "it_rebuilds_the_face": "It moves atoms of the slab by up to about 1.7 Å."}, "search": "The learned potential PET-MAD began 36 scans and 80 guesses with the bonds half made, tried tops in 96 further arrangements of the spectators, and refined the lowest.", "known_errors": ["Against 15 barriers of small molecules on Ru, Rh, Ir and NiAl, derived from measurements (three are those of functionals that match molecular beams, one of them RPBE), the mean absolute error was 0.41 eV (46% of the mean size) in rev-vdW-DF2, 0.50 (55%) in r²SCAN+rVV10, 0.35 (39%) in optB88-vdW and 0.16 (18%) in RPBE. On average rev-vdW-DF2 put the 7 from the gas 0.56 eV (77%) too low, the 5 splittings on the surface 0.29 eV (31%) too low and the 3 recombinations 0.28 eV (22%) too high. In rev-vdW-DF2, 29 differences between them of over 0.2 eV (0.87 on average) were 58% off, and 86% had the right sign. So rev-vdW-DF2 missed our pass mark (0.2 eV and 25%, with differences under 50% off and 85% right in sign). RPBE met it. Trends between faces are barely tested. No measured case had a halogen, a precursor or a large ligand, or was on Mo or a silicide.", "That check is of clean faces. Among spectators only two values were checked, water's binding among O on Ru and CO's barrier to burning among O on Rh (with 0.44 of a layer, against the measured 0.5), and the mean absolute error was 0.18 eV (20% of the mean size) in rev-vdW-DF2, 0.33 (37%) in r²SCAN+rVV10, 0.18 (21%) in optB88-vdW and 0.27 (30%) in RPBE. These are too few for a pass.", "A lower arrangement may exist. A fragment that is no step's reactant has seldom had such a start.", "Of 161 random states and tops on covered faces, a search twice as long from another seed found one lower by over 0.1 eV for 29 (18%), by 1.12 eV at most, and only a higher one for 25. It found one for 1 of the 2 that had none.", "In 14 random cases with no spin in the narrower cells, VASP's r²SCAN+rVV10 gave the saddles' heights over their two ends within 0.008 eV of this program's on average (1.0% of their mean size), and 0.04 eV at worst."], "outcome": "Its barrier is unknown, which doesn't show that the step is slow. At the top that was found, a spectator had reacted or been pushed off, or an atom of the slab had left its site. That may mean that the layer leaves it no room or reacts with it, or only that the search failed.", "reaction_energy_eV": {"covered": {"r²SCAN+rVV10": 0.07, "optB88-vdW": 0.65, "RPBE": 1.68, "signs": "agree"}}, "doubts": ["Some of these results are doubtful; see the notes after them."], "notes_on_the_results": {"doubts": ["SiHCl3*, with the layer, moves an atom of the slab by about 2.16 Å, so it doesn't simply lie on the face as that was cut.", "Cl*, with the layer, moves an atom of the slab by about 2.26 Å, so it doesn't simply lie on the face as that was cut.", "SiHCl2*, with the layer, moves an atom of the slab by about 2.11 Å, so it doesn't simply lie on the face as that was cut.", "In rev-vdW-DF2 2 of 5 starts of SiHCl2* didn't stay as they were. The lowest of those moved an atom of the surface by 2.3 Å, 0.19 eV below the given state, which may be short-lived."]}, "run_times": ["a search for a fragment's layers with the learned potential PET-MAD (84 atoms): 1,757 s on 16 vCPUs (AMD EPYC).", "anneals by molecular dynamics, and relaxations with a learned potential, and not DFT (76 atoms): 115 s on one shared H100.", "relaxations with a learned potential, and not DFT (76 atoms): 3 s on one shared H100.", "rev-vdW-DF2 relaxation of a slab in our DFT code, 4 runs (76 atoms): 64 to 122 s each on 16 vCPUs (AMD EPYC).", "rev-vdW-DF2 single point on a slab in our DFT code, with a search for lower electronic states, 4 runs (76 to 81 atoms): 35 to 651 s each on 16 vCPUs (AMD EPYC, Intel Xeon).", "a search for a fragment's poses with the learned potential PET-MAD (69 atoms): 406 s on 16 vCPUs (AMD EPYC).", "a search for a step's saddles with the learned potential PET-MAD, 2 runs (69 to 81 atoms): 1,872 to 2,235 s each on 16 vCPUs (AMD EPYC).", "a search for a fragment's poses among spectators with the learned potential PET-MAD (81 atoms): 635 s on 16 vCPUs (AMD EPYC).", "rev-vdW-DF2 search for a saddle and its ends in our DFT code, with the learned potential PET-MAD choosing the steps (81 atoms): 1,090 s on 16 vCPUs (Intel Xeon).", "r²SCAN+rVV10 single point on a slab in our DFT code, with a search for lower electronic states, 2 runs (76 to 81 atoms): 136 to 329 s each on 16 vCPUs (AMD EPYC, Intel Xeon).", "optB88-vdW single point on a slab in our DFT code, with a search for lower electronic states, 2 runs (76 to 81 atoms): 36 to 61 s each on 16 vCPUs (AMD EPYC, Intel Xeon).", "RPBE single point on a slab in our DFT code, with a search for lower electronic states, 2 runs (76 to 81 atoms): 21 to 92 s each on 16 vCPUs (AMD EPYC, Intel Xeon).", "rev-vdW-DF2 force constants of an adsorbate by finite differences in our DFT code (81 atoms): 831 s on 16 vCPUs (Intel Xeon)."]}